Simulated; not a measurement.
{"formula": "Ba2SiO4", "space_group": "Pnma", "property": "a structure, formation energy and energy above competing phases from up to four learned potentials", "method": {"name": "a look by learned potentials, starting from the crystal as relaxed in r²SCAN", "program": "UPET 0.3.1; MACE 0.3.16; ASE 3.30", "run_in": "the learned potential PET-MAD", "as_run": ["Learned potentials relaxed the crystal again, with its symmetry kept, so the structure and all values here come from their relaxations and not from DFT's. They give no moments and no gap. This is PET-MAD's structure."], "in_general": "Up to four learned potentials, and not DFT, relax the crystal, its elements and its likeliest competing phases: PET-MAD 1.6 and PET-OMATPES, which learned r²SCAN, and PET-OMat and MACE-MPA-0, which learned PBE. The first that suits it gives the values. None has dispersion or tells magnetic orders apart. For nine in ten dense, nonmagnetic crystals, volume was within 1% of r²SCAN's, and energy above competing phases within 25 meV per atom. ASE relaxes each structure, and our own scripts compare their energies. A gas is taken as a solid, with a fixed correction to r²SCAN's gas in the potentials that learned that functional."}, "notes": ["potential | learned from | space group | volume (Å³ per atom) | formation energy (eV per atom) | height above the lowest mixture (meV per atom)", "Fixed settings of the potentials' relaxations of a crystal and its competing phases, unless a run says otherwise: BFGS moves the atoms and the cell together, in steps of up to 0.15 Å, until the forces are under 0.003 eV/Å or ten energies in a row lie within 0.04 meV per atom. It stops after 300 steps, or fewer in a cell of over 20 atoms, and has then settled only if its energy moved by under 2 meV per atom in the last fifth of those steps."], "structure": {"cell": {"a": 7.521, "b": 5.802, "c": 10.257}, "sites": [["Ba", "4c", 0.0086, 0.25, 0.1943], ["Ba", "4c", 0.3389, 0.25, 0.9155], ["Si", "4c", 0.272, 0.25, 0.5794], ["O", "4c", 0.194, 0.25, 0.4291], ["O", "4c", 0.4886, 0.25, 0.584], ["O", "8d", 0.1929, 0.0189, 0.6499]], "relaxed_in": "r²SCAN", "starting_structure": "a calculated one from the Materials Project"}, "values": {"volume_in_a_learned_potential_at_its_own_relaxed_structure_in_Å³_per_atom": 16.02, "formation_energy_in_a_learned_potential_at_its_own_relaxed_structures_in_eV_per_atom": -3.275, "energy_above_competing_phases_in_a_learned_potential_at_its_own_relaxed_structures_in_meV_per_atom": -66}, "notes_on_the_results": {"notes": ["Learned potentials relaxed the crystal again, with its symmetry kept, so the structure and all values here come from their relaxations and not from DFT's. They give no moments and no gap. This is PET-MAD's structure.", "Relaxed Ba₂SiO₄: space group Pnma, 28 atoms in the primitive cell, 16.02 Å³ per atom, 5.43 g/cm³", "{\"group\": \"Pnma\", \"cell\": {\"a\": 7.519, \"b\": 5.809, \"c\": 10.272}, \"sites\": [[\"Ba\", \"4c\", 0.0053, 0.25, 0.1947], [\"Ba\", \"4c\", 0.3394, 0.25, 0.9172], [\"Si\", \"4c\", 0.2734, 0.25, 0.58], [\"O\", \"4c\", 0.192, 0.25, 0.4307], [\"O\", \"4c\", 0.4901, 0.25, 0.5822], [\"O\", \"8d\", 0.1956, 0.0192, 0.6511]]}", "Neighbours: Ba1 has 9 O at 2.68 to 3.13 Å. Ba2 has 10 O at 2.63 to 3.23 Å [1 more O at 3.62 Å]. Si has 4 O (1 at 1.63, 2 at 1.64 and 1 at 1.65 Å) [SiO₄ tetrahedron, angles 106 to 113°]. O1 has 1 Si at 1.65 Å and 5 Ba at 2.68 to 3.08 Å. O2 has 1 Si at 1.63 Å and 4 Ba (1 at 2.63, 1 at 2.85 and 2 at 3.13 Å). O3 has 1 Si at 1.64 Å and 5 Ba at 2.69 to 3.23 Å. The shortest Ba–Si distance is 3.26 Å and Ba–Ba 3.80 Å.", "PET-MAD | r²SCAN | Pnma | 16.02 | −3.275 | −66", "PET-OMATPES | r²SCAN | Pnma | 15.95 | −3.290 | −76", "PET-OMat | PBE | Pnma | 16.60 | −2.961 | −67", "MACE-MPA-0 | PBE | Pnma | 16.67 | −2.912 | −60", "Each potential's energies are on its own scale. It relaxed the elements too, and the listed phases that were likeliest to compete: 4 compounds of other formulas. In PET-MAD the energy above these competing phases is −66 meV per atom, which is the height above the mixture.", "In each potential, the lowest mixture is 64% Ba₃SiO₅ (from the Materials Project, space group I4/mcm) and 36% BaSiO₃ (from the Materials Project, space group C2/c), by atoms.", "Relaxing the crystal took 16 steps in PET-MAD, 17 steps in PET-OMATPES (from PET-MAD's result), 19 steps in PET-OMat and 20 steps in MACE-MPA-0."]}, "run_times": {"this_calculation": ["The learned potentials MACE-MPA-0, PET-MAD, PET-OMat and PET-OMATPES, relaxation in each, 11 runs: from 22 s (2 atoms) to 51 s (40 atoms) on 4 vCPUs, summing to 7.1 min."]}}